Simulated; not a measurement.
{"formula": "Sr3P2F", "space_group": "C2/c", "property": "relaxed structure and formation energy", "method": {"name": "r²SCAN+rVV10", "program": "dft"}, "notes": ["A learned potential took the relaxation's first steps, and DFT finished it. No distortion of lower symmetry was looked for, except any that an order of spins or orbitals brings, so the crystal may be unstable against one.", "The hull is built from a list of measured and predicted phases of these elements, in the same method. Most of those were relaxed by a learned potential and then loosely by DFT, which in a few left the potential's cell as it was.", "A label such as Sr1 counts that element's sites, in the structure's order.", "The formation energy is relative to fcc Sr (ferromagnetic in r²SCAN+rVV10, unlike the real metal; the moments lower that metal by about 8 meV per Sr atom), black P (measured enthalpies usually start from red P or else from white P, which lies higher) and F₂ molecules.", "Our list of phases has no other structure of this formula, so none was compared.", "The gap in r²SCAN+rVV10 is typically 20 to 30% too narrow, by our tests."], "structure": {"cell": {"a": 6.181, "b": 14.346, "c": 14.397, "beta": 100.33}, "sites": [["Sr", "4e", 0, 0.0017, 0.25], ["Sr", "4e", 0, 0.6168, 0.25], ["Sr", "8f", 0.1758, 0.3135, 0.3734], ["Sr", "8f", 0.2411, 0.0862, 0.013], ["P", "8f", 0.1418, 0.192, 0.8146], ["P", "8f", 0.2372, 0.1069, 0.4251], ["F", "8f", 0.2071, 0.4943, 0.3402]], "relaxed_in": "r²SCAN+rVV10", "before_relaxation": {"source": "a calculated one from the Alexandria database", "space_group": "C2/c", "cell": {"a": 6.246, "b": 14.544, "c": 14.519, "beta": 100.21}, "sites": [["Sr", "4e", 0, 0.0025, 0.25], ["Sr", "4e", 0, 0.6207, 0.25], ["Sr", "8f", 0.1794, 0.3122, 0.3739], ["Sr", "8f", 0.2418, 0.0843, 0.0111], ["P", "8f", 0.1405, 0.1898, 0.8143], ["P", "8f", 0.2383, 0.1078, 0.4257], ["F", "8f", 0.2072, 0.4983, 0.34]]}}, "values": {"formation_energy_eV_per_atom": -1.961, "energy_above_hull_meV_per_atom": 86, "cohesive_energy_eV_per_atom": 4.26, "band_gap_eV": 1.6, "gap_is_direct": false, "least_direct_gap_eV": 1.75, "density_g_per_cm3": 3.64, "volume_Å3_per_atom": 26.16, "magnetic_order": "none", "dimensions_of_bonding": 3, "is_polar": false, "nearest_neighbours_Å": {"P–P": 2.32, "Sr–F": 2.41, "Sr–P": 2.98}, "neighbours": {"Sr1": "2 F at 2.41 Å (175° apart) and 4 P (2 at 3.01 and 2 at 3.08 Å)", "Sr2": "2 F at 2.41 Å (86° apart) and 4 P (2 at 2.98 and 2 at 3.24 Å)", "Sr3": "1 F at 2.65 Å and 5 P at 3.06 to 3.26 Å", "Sr4": "1 F at 2.46 Å and 4 P (1 at 3.04, 2 at 3.20 and 1 at 3.25 Å)", "P1": "1 P at 2.32 Å and 6 Sr at 2.98 to 3.26 Å", "P2": "7 Sr at 3.04 to 3.25 Å", "F": "4 Sr (2 at 2.41, 1 at 2.46 and 1 at 2.65 Å)"}, "shortest_distances_of_other_pairs_Å": {"Sr–Sr": 3.5}, "lowest_mixture_of_other_formulas": [{"formula": "Sr5P4", "space_group": "Cmce", "share_of_atoms": 0.75, "formation_energy_eV_per_atom": -1.302, "structure_is_by_analogy": true}, {"formula": "SrF2", "space_group": "Fm-3m", "share_of_atoms": 0.25, "formation_energy_eV_per_atom": -4.284, "structure_is_from": "the Materials Project"}], "energy_above_that_mixture_meV_per_atom": 86}, "notes_on_the_results": {"notes": ["Through its 4 to 5 P and 1 to 2 F, each Sr shares faces with 0 to 2 Sr, edges with 5 to 8 Sr, and corners with 8 to 12 Sr (Sr–P/F–Sr 94 to 167°).", "No moments survive from a start with parallel spins.", "The band gap is indirect, from a point near k = (0.09, 0, −0.4) to a point near k = (0.48, 0, −0.47). The least direct gap lies at a point near k = (0.28, 0, −0.28). Here k is in the reciprocal axes of the conventional cell."], "on_the_method": {"known_error": "On compounds with a large volume per atom in our tests, it missed measured formation enthalpies by 0.06 eV per atom and volumes by 1.7% on average. Its competing phases and elements may have used any of our builds. Put on one zero, their energies agreed within 0.13 meV per atom in nine of ten, but about one magnetic run in fifty ended in another state."}}, "run_times": {"relaxation_and_ground_state": ["The learned potential PET-MAD, first guess at the structure, which DFT may not use (24 atoms): 12 s on 4 vCPUs (AMD EPYC).", "r²SCAN+rVV10 single point, 2 runs (24 atoms): 11 s (16 k-points, spin-polarised) and 13 s (75 k-points) on 16 vCPUs (AMD EPYC).", "r²SCAN+rVV10 relaxation (24 atoms, 16 k-points, 6 steps): 14 s on 16 vCPUs (AMD EPYC).", "r²SCAN+rVV10 single point with band energies, 4 runs (24 atoms, 16 k-points): from 8 s (bands at 7 k-points) to 17 s (bands at 35 k-points) on 16 vCPUs (AMD EPYC), summing to 52 s.", "Together these used 25 vCPU-minutes."]}}